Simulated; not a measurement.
{"formula": "C10H16I2N2O2", "space_group": "P2_1/c", "property": "relaxed structure and formation energy", "method": {"name": "r²SCAN+rVV10", "program": "dft", "known_error": "On molecular and organic crystals with hydrogen in our tests, none with a Hubbard U, it put 14 formation energies 0.1 eV per atom below their measured enthalpies, and made volumes 5% too small, on average. Its competing phases and elements may have used any of our builds. Put on one zero, their energies agreed within 0.13 meV per atom in nine of ten, but about one magnetic run in fifty ended in another state."}, "notes": ["The values with spin–orbit coupling rest on a further run, with no atom moved. All the others leave it out.", "The hull is built from a list of measured and predicted phases of these elements, in the same method. Most of those were relaxed by a learned potential and then loosely by DFT, which in a few left the potential's cell as it was.", "The formation energy leaves out zero-point energy, which matters with so much hydrogen, and in our tests those of compounds rich in N–H bonds lay 0.06 to 0.19 eV per atom below their measured enthalpies.", "The cohesive energy is relative to free atoms, and not to free molecules.", "An organic compound can lie far above the hull and still keep, since its bonds change only over high barriers.", "The groups are judged by their atoms' distances, and leave out bonds to metals.", "A label such as C1 counts that element's sites, in the structure's order.", "The formation energy is relative to graphite, H₂ molecules, O₂ molecules, N₂ molecules and solid I₂.", "Our list of phases has no other structure of this formula, so none was compared.", "In a crystal of molecules, the gap in r²SCAN+rVV10 was typically 35 to 45% narrower than by G₀W₀ in our tests.", "With spin–orbit coupling a gap in r²SCAN+rVV10 is usually too narrow, so it needn't be nearer the real one than the gap without."], "values": {"formation_energy_eV_per_atom": -0.312, "energy_above_hull_meV_per_atom": 116, "cohesive_energy_eV_per_atom": 4.46, "band_gap_eV": 2.56, "gap_is_direct": true, "least_direct_gap_eV": 2.56, "density_g_per_cm3": 2.21, "volume_Å3_per_atom": 10.56, "magnetic_order": "none", "formation_energy_with_spin_orbit_eV_per_atom": -0.31, "band_gap_with_spin_orbit_eV": 2.34, "least_direct_gap_with_spin_orbit_eV": 2.34, "covalent_groups_of_non_metals_per_formula_unit": {"C10H12N2": 1, "H2O": 2}, "dimensions_of_bonding": 0, "is_polar": false, "nearest_neighbours_Å": {"H–O": 0.98, "H–N": 1.04, "C–H": 1.08, "C–C": 1.37, "H–I": 2.48}, "neighbours": {"C1, C3 and C4": "1 H at 1.08 Å and 2 C at 1.37 to 1.41 Å (C–C–C 120 to 121°)", "C2": "3 C (1 at 1.41, 1 at 1.42 and 1 at 1.43 Å)", "C5": "2 C at 1.37 and 1.42 Å and 1 N at 1.46 Å", "H1, H2 and H3": "1 C at 1.08 Å", "H4 and H6": "1 N at 1.04 to 1.05 Å, facing 1 O at 1.75 to 1.84 Å (N–H···O 158 to 174°)", "H5": "1 N at 1.04 Å, facing 1 I at 2.50 Å (N–H···I 162°)", "H7": "1 O at 0.98 Å, facing 1 I at 2.48 Å (O–H···I 171°)", "H8": "1 O at 0.98 Å, facing 1 I at 2.73 Å (O–H···I 142°)", "O": "2 H at 0.98 Å (105° apart)", "N": "3 H (2 at 1.04 and 1 at 1.05 Å) and 1 C at 1.46 Å", "I": "2 H at 2.48 and 2.50 Å (114° apart)"}, "lowest_mixture_of_other_formulas": [{"formula": "NH4I", "space_group": "P4/nmm", "share_of_atoms": 0.375, "formation_energy_eV_per_atom": -0.499, "structure_is_from": "the Materials Project"}, {"formula": "C", "share_of_atoms": 0.281}, {"formula": "H2O", "space_group": "R-3", "share_of_atoms": 0.188, "formation_energy_eV_per_atom": -1.067, "structure_is_from": "the Materials Project"}, {"formula": "CH4", "space_group": "I-43m", "share_of_atoms": 0.156, "formation_energy_eV_per_atom": -0.258, "structure_is_from": "the Materials Project"}], "energy_above_that_mixture_meV_per_atom": 116}, "structure": {"cell": {"a": 11.389, "b": 7.63, "c": 8.158, "beta": 107.49}, "sites": [["C", "4e", 0.0347, 0.099, 0.2223], ["C", "4e", 0.0653, 0.0033, 0.515], ["C", "4e", 0.0936, 0.5936, 0.3094], ["C", "4e", 0.1125, 0.0567, 0.3814], ["C", "4e", 0.1411, 0.5453, 0.1804], ["H", "4e", 0.0727, 0.1379, 0.1209], ["H", "4e", 0.1553, 0.6265, 0.435], ["H", "4e", 0.2108, 0.0672, 0.4028], ["H", "4e", 0.3024, 0.5995, 0.1164], ["H", "4e", 0.3092, 0.0844, 0.7298], ["H", "4e", 0.3164, 0.6139, 0.326], ["H", "4e", 0.379, 0.6045, 0.8868], ["H", "4e", 0.4474, 0.7226, 0.0405], ["O", "4e", 0.3652, 0.694, 0.966], ["N", "4e", 0.2742, 0.543, 0.2153], ["I", "4e", 0.378, 0.1195, 0.1661]], "relaxed_in": "r²SCAN+rVV10", "before_relaxation": {"source": "a measured one from the Crystallography Open Database", "space_group": "P2_1/c", "cell": {"a": 11.353, "b": 7.827, "c": 8.217, "beta": 106.92}, "sites": [["C", "4e", 0.0328, 0.1005, 0.2261], ["C", "4e", 0.0649, 0.005, 0.5141], ["C", "4e", 0.0946, 0.5911, 0.3042], ["C", "4e", 0.1108, 0.0601, 0.3807], ["C", "4e", 0.1408, 0.5406, 0.1774], ["H", "4e", 0.0647, 0.1349, 0.1391], ["H", "4e", 0.1473, 0.6192, 0.4105], ["H", "4e", 0.1953, 0.0688, 0.3989], ["H", "4e", 0.2956, 0.5872, 0.1275], ["H", "4e", 0.2985, 0.0755, 0.7138], ["H", "4e", 0.3113, 0.5831, 0.3094], ["H", "4e", 0.384, 0.619, 0.891], ["H", "4e", 0.435, 0.74, 0.02], ["O", "4e", 0.3646, 0.6922, 0.9624], ["N", "4e", 0.2747, 0.5331, 0.2103], ["I", "4e", 0.3765, 0.1171, 0.1588]]}}, "measured": ["Measured at an unlisted temperature: a = 11.353 Å, b = 7.827 Å, c = 8.217 Å and β = 106.92° (Lemmerer and Billing, Acta Crystallographica E, 2006; COD 2208518). The relaxed volume is 3.2% smaller. In the measured cell, the relaxed fractional coordinates put every atom but H within 0.09 Å of its measured place, and every H within 0.28 Å. A measured place of H is often rough, above all where it was found with X-rays, which hardly see H and put it too near the atom that it is bonded to."], "notes_on_the_results": {"notes": ["DFT reaches this structure both by itself and after a learned potential has taken the relaxation's first steps. No distortion of lower symmetry was looked for, except any that an order of spins or orbitals brings, so the crystal may be unstable against one.", "The strongest bonds, judged by their lengths, form separate C₁₀H₁₂N₂ and H₂O groups and single I atoms, and the shortest contact between those is H–O at 1.75 Å. Between atoms other than H it is O–N at 2.79 Å.", "No moments survive from a start with parallel spins.", "The band gap is direct, at the zone-boundary point k = (0.5, 0, 0). Here k is in the reciprocal axes of the conventional cell."]}, "run_times": {"relaxation_and_ground_state": ["The learned potential PET-MAD, first guess at the structure, which DFT may not use (64 atoms): 43 s on 4 vCPUs (AMD EPYC).", "r²SCAN+rVV10 single point, 3 runs (64 atoms): from 12 s (12 k-points) to 26 s (18 k-points, spin-polarised) on 16 vCPUs (Intel Xeon), summing to 58 s.", "r²SCAN+rVV10 relaxation, 4 runs (64 atoms): from 21 s (12 k-points, 5 steps) to 49 s (60 k-points, 2 steps) on 16 vCPUs (Intel Xeon), summing to 2.2 min.", "r²SCAN+rVV10 single point with band energies, 2 runs (64 atoms, 18 k-points): 16 s (bands at 10 k-points) and 45 s (bands at 44 k-points) on 16 vCPUs (Intel Xeon).", "r²SCAN+rVV10+SOC single point with band energies, 2 runs (64 atoms, 12 k-points): 39 s (bands at 11 k-points) and 44 s (with a search for the band edges over many further k-points) on 16 vCPUs (Intel Xeon).", "Together these used 92 vCPU-minutes."]}}